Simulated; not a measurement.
{"formula": "MoF3", "space_group": "R-3c", "property": "lattice thermal conductivity", "of": {"temperature_K": 600}, "method": {"name": "the phonons' Boltzmann equation with three-phonon, four-phonon and isotope scattering but none by spins, and wave-like tunnelling between branches, on forces from r²SCAN+U", "program": "The DFT code, phono3py 4.13 and FourPhonon 1.3, with our own scripts for the force constants", "known_error": "In our test of r²SCAN near 300 K on 7 crystals with such strongly damped phonons, it was typically a factor of 1.4 from the measured value, and mostly too low. None of those was a metal or a magnet, or held hydrogen."}, "notes": ["The conductivity is a mean over directions, for the perfect lattice as it is at 0 K, whether or not that survives to this temperature.", "The force constants were fitted to the forces in 108 randomly displaced supercells, with Born charges found by perturbation theory with PBEsol+U, on the crystal as relaxed in that, with a U of 4.38 eV on Mo.", "The forces are those of the antiferromagnetic state that was calculated, at 0 K. Heat that the spins carry is left out, and so is their scattering of phonons. That scattering would lower the lattice's part, above all where the spins are disordered. In our test at 300 K, MnF₂, MnO and MnTe, and NiO and Fe₂O₃ with a U, came out at 0.7 to 1.4 times their measured conductivities, but Cr₂O₃ at 3.4 times.", "The strongest bonds set the cubic forces' share, which says little of a loosely held atom.", "The carriers' medians are weighted by the heat that each mode carries, and that of the free path needn't be the product of the other two. These medians follow whichever modes still carry the heat, so more scattering can raise them.", "Branches are counted from the lowest at each wavevector.", "The phonons' mesh has 1,089 wavevectors, and a listed mode's share of the heat is that of all its equivalent wavevectors together. The modes nearest Γ also stand for the longer waves that the mesh misses, so their shares, and those of the lowest frequencies, depend on the mesh. The four-phonon rates are sampled at random, so the lifetime and share of a mode that is scattered mostly that way can be far off.", "Tunnelling between branches is in the conductivity, and is left out of the shares of the heat and of the medians.", "The grains' walls are taken to scatter every phonon. The values by axis within one grain have the bulk crystal's tunnelling.", "The heat capacity and the diffusivity too are the vibrations' alone.", "Wavevectors q are in the reciprocal axes of the conventional cell.", "The remaining notes are on the crystal's structure and ground state.", "The gap in r²SCAN+U may be too narrow, but a U on Mo or W can also open a gap in a crystal that is really a metal.", "r²SCAN+U can choose the wrong magnetic order, or give one to a crystal that really has none."], "caution": "Some of these results are doubtful; see the notes after them.", "values": {"conductivity_W_per_m_K": 4.4, "conductivity_by_axis_W_per_m_K": {"a": 3.5, "b": 3.5, "c": 6.0}, "isotopically_pure_conductivity_W_per_m_K": 4.4, "conductivity_in_100_nm_grains_W_per_m_K": 3.8, "conductivity_by_axis_within_one_100_nm_grain_W_per_m_K": {"a": 3.1, "b": 3.1, "c": 5.1}, "frequency_below_which_heat_is_carried_in_100_nm_grains_cm-1": {"50%": 70, "90%": 280}, "percent_of_heat_by_the_lowest_three_branches_in_100_nm_grains": 75, "lattice_thermal_diffusivity_mm2_per_s": 1.6, "isochoric_heat_capacity_MJ_per_m3_K": 2.78, "heat_carriers": {"median_free_path_nm": 10, "median_speed_km_per_s": 3.0, "median_lifetime_ps": 3.2, "percent_of_heat_capacity_that_carries_half_the_heat": 3.0}, "frequency_below_which_heat_is_carried_cm-1": {"50%": 65, "90%": 258}, "percent_of_heat_by_frequency_cm-1": {"0 to 50": 35, "50 to 100": 41, "100 to 150": 9, "150 to 200": 5, "200 to 250": 1, "250 to 300": 4, "300 to 350": 4, "over 350": 3}, "percent_of_heat_by_branch": {"1": 34, "2": 29, "3": 15, "4": 1, "5": 2, "6": 3, "7 to 24": 15}, "modes_that_carry_the_most_heat": [{"branch": 2, "at": "q = (1/11, 0, 0)", "equivalent_wavevectors": 6, "frequency_cm-1": 15, "speed_km_per_s": 3.0, "lifetime_ps": 38, "percent_of_heat": 3.1}, {"branch": 1, "at": "q = (1/11, 0, 0)", "equivalent_wavevectors": 6, "frequency_cm-1": 15, "speed_km_per_s": 3.3, "lifetime_ps": 28, "percent_of_heat": 2.6}, {"branch": 3, "at": "q = (1/11, 0, 0)", "equivalent_wavevectors": 6, "frequency_cm-1": 25, "speed_km_per_s": 4.6, "lifetime_ps": 11, "percent_of_heat": 2.0}, {"branch": 2, "at": "q = (1/11, 1/11, 1/3)", "equivalent_wavevectors": 12, "frequency_cm-1": 31, "speed_km_per_s": 3.8, "lifetime_ps": 9.7, "percent_of_heat": 1.9}, {"branch": 2, "at": "q = (0, 1/11, 1/3)", "equivalent_wavevectors": 6, "frequency_cm-1": 19, "speed_km_per_s": 2.9, "lifetime_ps": 23, "percent_of_heat": 1.7}, {"branch": 1, "at": "q = (1/11, 1/11, 1/3)", "equivalent_wavevectors": 12, "frequency_cm-1": 24, "speed_km_per_s": 2.7, "lifetime_ps": 15, "percent_of_heat": 1.5}, {"branch": 1, "at": "q = (0, 1/11, 1/3)", "equivalent_wavevectors": 6, "frequency_cm-1": 18, "speed_km_per_s": 2.5, "lifetime_ps": 26, "percent_of_heat": 1.4}, {"branch": 2, "at": "q = (1/11, 2/11, 1/3)", "equivalent_wavevectors": 12, "frequency_cm-1": 38, "speed_km_per_s": 3.2, "lifetime_ps": 7.6, "percent_of_heat": 0.9}], "heat_capacity_weighted_anharmonic_linewidth_percent_of_frequency": 5.6, "cubic_forces_at_classical_thermal_displacements_percent_of_harmonic": 28, "four_phonon_percent_of_heat_carrying_phonons_scattering": 20, "tunnelling_percent_of_conductivity": 12}, "structure": {"cell": {"a": 5.187, "c": 14.612}, "sites": [["Mo", "6b", 0, 0, 0], ["F", "18e", 0.3591, 0, 0.25]], "relaxed_in": "r²SCAN+U (U = 2.7 eV on Mo)", "starting_structure": "a measured one from the Crystallography Open Database"}, "ground_state": {"method": "r²SCAN+U", "program": "dft", "energy_above_hull_meV_per_atom": 0, "magnetic_order": "antiferromagnetic"}, "notes_on_the_results": {"notes": ["The conductivity would be 25% higher without four-phonon scattering, and 3% lower in the relaxation-time approximation.", "Our own correction for the longest sound waves, which phono3py's mesh samples poorly, gives 6% of the conductivity.", "Tunnelling isn't calculated again for the mean values without four-phonon scattering, with one isotope of each element and in grains, but is held at 0.51 W/(m K).", "By the fitted force constants, the lowest optical mode at Γ is 124 cm⁻¹, with 100% of its kinetic energy on F; and the lowest mode of the waves that double the cell, at q = (0, 1/2, 1), is 70 cm⁻¹, with 71% of its kinetic energy on Mo and 29% on F.", "At 600 K its phonons are strongly damped. Heat then also shifts their frequencies, which is left out, and can change the value by a third or more.", "A separate calculation of its harmonic spectrum, by frozen waves, found no imaginary mode at its own wavevectors."]}, "run_times": {"this_property": ["Drawing of randomly displaced supercells: 1 s on 4 vCPUs (AMD EPYC).", "r²SCAN+U single point, 86 runs (spin-polarised): from 10 s (24 atoms, 18 k-points) to 34 s (40 atoms, 9 k-points) on 16 vCPUs, summing to 19 min.", "r²SCAN+U single point, 26 runs (spin-polarised): from 15 s (24 atoms, 9 k-points) to 35 s (24 atoms, 12 k-points) on 4 vCPUs (AMD EPYC), summing to 9.0 min.", "PBEsol+U single point, 2 runs (8 atoms, spin-polarised): 6 s (108 k-points) and 10 s (7×7×7 k-mesh) on 4 vCPUs (AMD EPYC).", "PBEsol+U relaxation (8 atoms, 108 k-points, spin-polarised, 6 steps): 7 s on 4 vCPUs (AMD EPYC).", "PBEsol+U single point with band energies, 2 runs (8 atoms, 7×7×7 k-mesh, spin-polarised): 12 s (bands at 29 k-points) and 22 s (bands at 92 k-points) on 4 vCPUs (AMD EPYC).", "PBEsol+U DFPT permittivity and Born charges with their ground state (8 atoms, 108 k-points, spin-polarised): 35 s on 16 vCPUs (AMD EPYC).", "phono3py and FourPhonon, phonon Boltzmann transport with three-phonon scattering and randomly sampled four-phonon processes, after a fit of force constants to given forces (8 atoms, 1,089 three-phonon q-points): 2.5 min on 16 vCPUs (Intel Xeon).", "Together these used 6.7 vCPU-hours."]}}